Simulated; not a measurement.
{"formula": "K3Cu2PdF9", "space_group": "P4/mmm", "property": "magnetic ground state among collinear orders", "method": {"name": "r²SCAN+U (U = 3 eV on Cu)", "program": "dft", "known_error": "It can choose the wrong order, or give one to a crystal that really has none, and on three antiferromagnets of divalent Cu in our tests, r²SCAN with a U made the strongest coupling 1.3 to 1.9 times the measured one. Its competing phases and elements may have used any of our builds. Put on one zero, their energies agreed within 0.13 meV per atom in nine of ten, but about one magnetic run in fifty ended in another state."}, "notes": ["The moments are spins alone, and a site's is that within a sphere whose radius is about 0.4 of its atom's shortest bond.", "Where Cu is beyond divalent, the gap and the moments can be false: r²SCAN with a U gave both to LaCuO₃, whose films are paramagnetic metals (Wang et al., arXiv:2504.07369, 2025)."], "caution": "Some of these results are doubtful; see the notes after them.", "values": {"magnetic_order": "antiferromagnetic", "kind_of_order_is_decided_in_this_method": true, "net_moment_μB_per_formula_unit": 0.0, "site_moments_μB": {"Cu": [0.78, -0.78], "Pd": [1.21, -1.21]}, "list_of_orders": [{"order": "the ground state's order (spins opposed in all of the Cu–Cu pairs at 3.83 Å, all of the Cu–Pd pairs at 4.05 Å and all of the Cu–Cu pairs at 4.19 Å)", "energy_meV_per_magnetic_atom": -109}, {"order": "spins opposed in none of the Cu–Cu pairs at 3.83 Å, all of the Cu–Pd pairs at 4.05 Å and all of the Cu–Cu pairs at 4.19 Å", "energy_meV_per_magnetic_atom": -96}, {"order": "spins opposed in all of the Cu–Cu pairs at 3.83 Å, all of the Cu–Pd pairs at 4.05 Å and half of the Cu–Cu pairs at 4.19 Å", "energy_meV_per_magnetic_atom": -62}, {"order": "Cu opposed to Pd (spins opposed in none of the Cu–Cu pairs at 3.83 Å, all of the Cu–Pd pairs at 4.05 Å and none of the Cu–Cu pairs at 4.19 Å)", "energy_meV_per_magnetic_atom": 0}]}, "structure": {"cell": {"a": 4.187, "c": 11.904}, "sites": [["K", "1a", 0, 0, 0], ["K", "2g", 0, 0, 0.3192], ["Cu", "2h", 0.5, 0.5, 0.1601], ["Pd", "1d", 0.5, 0.5, 0.5], ["F", "1c", 0.5, 0.5, 0], ["F", "2e", 0, 0.5, 0.5], ["F", "2h", 0.5, 0.5, 0.3187], ["F", "4i", 0, 0.5, 0.1611]], "relaxed_in": "r²SCAN+U (U = 3 eV on Cu)", "starting_structure": "a calculated one, made by putting other elements into a structure from the Materials Project or the Crystallography Open Database and relaxing it with the learned potential PET-OMat"}, "ground_state": {"method": "r²SCAN+U", "program": "dft", "energy_above_hull_meV_per_atom": 21}, "notes_on_the_results": {"notes": ["By their coarse meshes of k-points, the list's energies can be several meV off.", "Spins are opposed in all of the Cu–Cu pairs at 3.81 Å and in all of the Cu–Pd pairs at 4.05 Å. The spins form alternating (111) layers, 1.0 Å apart. The pairs that F bridges at over 140° are Cu–F–Cu at 3.81 Å (180°) and 4.19 Å (179°), all opposed; Cu–F–Pd at 4.05 Å (180°), all opposed; and Pd–F–Pd at 4.19 Å (180°), all opposed.", "This is the lowest state found from 14 collinear starts. The list's distances and energies, per Cu or Pd atom, are from rougher runs with fewer k-points, on the structure relaxed from parallel spins. With the two compared states relaxed and with the full k-points, this state lies 110 meV per Cu or Pd atom below the state that parallel spins led to. Some spins of a parallel start turned over by themselves, so there is no relaxed parallel state to compare with. The list leaves out further states, from −52 up. In the list, the state at 0 is a metal.", "The electrons with a U may settle in several states, and this is the lowest that a search found in this cell. A run that starts from free atoms' orbitals, with high parallel spins, ends instead in a metal. That lies 36 meV per atom above the lowest state that a search of the orbitals finds, with both on a starting guess that a learned potential had relaxed and DFT hadn't.", "The crystal has moments on Pd, which has no U, and in our tests on such compounds the gap in r²SCAN+U was typically a third of HSE06's."]}}